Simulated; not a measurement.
{"formula": "KSc2F7", "space_group": "Cmmm", "property": "vacancy", "of": {"defect": "K vacancy", "charge": 0}, "method": {"name": "r²SCAN supercell, relaxed in a fixed cell", "program": "dft", "known_error": "In 25 pure metals the vacancy's energy was 0.3 eV from the measured one on average and up to 1.1 eV off, and five vacancies other than O's in compounds with a gap were 0.2 to 1.1 eV too low; no alloy or metallic compound was checked, and of magnetic compounds only two oxides, whose O vacancies were 0.3 and 0.9 eV too high."}, "notes": ["It is in a supercell of 60 atoms that repeats every 10.2 Å.", "In the compound the chemical potential of K is at most its element's, and wherever it is lower, the vacancy costs less by as much.", "Only the neutral defect was calculated, though in a crystal with a gap a charged one may cost less.", "The remaining notes are on the crystal's structure and ground state.", "The gap of a halide in r²SCAN is typically 25 to 35% too narrow, by our tests."], "caution": "Some of these results are doubtful; see the notes after them.", "structure": {"cell": {"a": 6.525, "b": 10.59, "c": 4.043}, "sites": [["K", "2a", 0, 0, 0], ["Sc", "4j", 0, 0.3068, 0.5], ["F", "2c", 0.5, 0, 0.5], ["F", "4i", 0, 0.2968, 0], ["F", "8q", 0.1893, 0.1444, 0.5]], "relaxed_in": "r²SCAN", "starting_structure": "a calculated one from the Materials Project"}, "values": {"formation_energy_with_its_atom_put_in_its_element_eV": 7.74, "the_same_with_no_atom_moved_eV": 8.02, "element_as": "bcc K (space group Im-3m)", "change_of_net_moment_muB": 1.0}, "ground_state": {"method": "r²SCAN", "program": "dft", "energy_above_hull_meV_per_atom": 0, "magnetic_order": "none"}, "notes_on_the_results": {"notes": ["Relaxing moves the nearest atoms: 10 F by between 0.01 Å inwards and 0.15 Å outwards.", "The crystal's gap in r²SCAN is 6.55 eV, and the vacancy leaves 1.0 holes in the valence band or near it.", "Many real oxides, nitrides and halides trap a hole on one or two anions beside a cation's vacancy, and a functional without exact exchange tends to spread it. So such a vacancy's empty levels may lie much deeper in the gap, and nothing here shows that it is a shallow acceptor.", "A learned potential (PET-OMat) gave DFT its first guess, and found no other low minimum by pushing the atoms around this vacancy."]}, "run_times": {"this_property": ["The learned potential PET-OMat, relaxations of a supercell with a vacancy (59 atoms, 1 defect position): 64 s on 16 vCPUs (AMD EPYC).", "r²SCAN relaxation in a fixed cell, 3 runs (9 k-points): from 15 s (60 atoms, 5 steps) to 57 s (59 atoms, spin-polarised, 11 steps) on 16 vCPUs (AMD EPYC), summing to 89 s.", "r²SCAN single point, 6 runs: from 15 s (60 atoms, 24 k-points) to 34 s (59 atoms, 24 k-points, spin-polarised) on 16 vCPUs (AMD EPYC), summing to 2.0 min.", "r²SCAN single point, 2 runs (10 atoms): 5 s (54 k-points) and 8 s (144 k-points) on 4 vCPUs (AMD EPYC).", "Together these used 74 vCPU-minutes.", "Its runs, timed or not, include those on the perfect crystal, but not any shared ones behind its element's energy."]}}